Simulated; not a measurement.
{"formula": "HfTiS6", "space_group": "Pm", "property": "spin–orbit splittings at the band edges", "method": {"name": "r²SCAN with spin–orbit coupling", "program": "dft", "known_error": "In our tests on 11 semiconductors with no atom heavier than tellurium, r²SCAN's split-off energies were typically 5% under the measured ones (in Carrier and Wei, arXiv:cond-mat/0403409), while its gaps are usually too narrow, and its spin splittings have had only one test against measurement (Sakano et al., arXiv:1205.3005)."}, "notes": ["The bands, and so the gap, were made self-consistent with spin–orbit coupling, with no atom moved.", "Coordinates of k are in the reciprocal axes of the conventional cell."], "caution": "The crystal's structure or ground state is in some doubt; see the notes after the results.", "structure": {"cell": {"a": 5.057, "b": 3.504, "c": 8.9, "beta": 97.42}, "sites": [["Hf", "1a", 0, 0, 0], ["Ti", "1b", 0.4307, 0.5, 0.693], ["S", "1a", 0.1906, 0, 0.5274], ["S", "1a", 0.4762, 0, 0.8937], ["S", "1a", 0.5918, 0, 0.525], ["S", "1b", 0.2493, 0.5, 0.1775], ["S", "1b", 0.8384, 0.5, 0.1812], ["S", "1b", 0.952, 0.5, 0.7899]], "relaxed_in": "r²SCAN+rVV10", "starting_structure": "a calculated one from the Open Quantum Materials Database"}, "values": {"r²SCAN_gap_without_the_coupling_eV": 0.86, "r²SCAN_gap_with_the_coupling_eV": 0.85, "valence_top_at": "Γ", "conduction_bottom_at": "zone-boundary point k = (0, 0, 0.5)", "valence_spin_splitting_meV": 0, "valence_spin_splitting_coefficient_α_eV_Å": "under 0.05", "conduction_spin_splitting_meV": 0, "conduction_spin_splitting_coefficient_α_eV_Å": "under 0.05"}, "ground_state": {"method": "r²SCAN+rVV10", "program": "dft", "energy_above_hull_meV_per_atom": 11, "magnetic_order": "none"}, "notes_on_the_results": {"notes": ["Without the coupling, the valence edge at Γ has three levels within 259 meV. With it, the second pair of levels there lies 177 meV lower than the first, and the third 268 meV lower. The closest fit to one threefold level has a split-off energy of 33 meV. That doesn't count as a value, since the fit misses one of the levels by 8.6 meV.", "Without the coupling, the conduction edge isn't a threefold level that lies clear of the other bands, so it gets no split-off energy.", "Spins at the valence edge: the band's two branches lie within 1 meV of each other. Near Γ they have no splitting that is linear in k, or one with a coefficient under 0.05 eV Å. The fit gives about 0.032, which is too small to be resolved here.", "Spins at the conduction edge: the band's two branches lie within 1 meV of each other. Near the zone-boundary point k = (0, 0, 0.5) they have no splitting that is linear in k, or one with a coefficient under 0.05 eV Å. The fit gives about 0.025, which is too small to be resolved here.", "The remaining notes are on the crystal's structure and ground state.", "At its size, the gap in r²SCAN+rVV10 is typically 20 to 40% too narrow, by our tests, and can be under half the real one."]}, "run_times": {"this_property": ["r²SCAN single point, 2 runs (8 atoms): 9 s (72 k-points) and 16 s (252 k-points) on 4 vCPUs (AMD EPYC).", "r²SCAN single point with band energies (8 atoms, 150 k-points, bands at 244 k-points): 11 s on 16 vCPUs (AMD EPYC).", "r²SCAN single point with band energies (8 atoms, 150 k-points, bands at 22 k-points): 13 s on 4 vCPUs (AMD EPYC).", "r²SCAN+SOC single point with band energies (8 atoms, 120 k-points, with a search for the band edges over many further k-points): 35 s on 16 vCPUs (AMD EPYC).", "Together these used 15 vCPU-minutes."]}}